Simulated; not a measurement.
{"formula": "Li2ZrI6", "space_group": "R-3", "property": "relaxed structure and formation energy", "method": {"name": "r²SCAN+rVV10", "program": "our DFT code", "known_error": "On layered crystals in our tests, it missed measured formation enthalpies by 0.08 eV per atom and volumes by 1.9% on average. Its competing phases and elements may have used any of our builds. Put on one zero, their energies agreed within 0.13 meV per atom in nine of ten, but about one magnetic run in fifty ended in another state."}, "notes": ["A learned potential took the relaxation's first steps, and DFT finished it. No distortion of lower symmetry was looked for, except any that an order of spins or orbitals brings, so the crystal may be unstable against one.", "The values with spin–orbit coupling rest on a further run, with no atom moved. All the others leave it out. In our tests on six compounds, our DFT code and VASP differed by 0.01 eV per atom on average in the coupling's effect on the formation energy.", "The hull is built from a list of measured and predicted phases of these elements, in the same method. Most of those were relaxed by a learned potential and then loosely by DFT, which in a few left the potential's cell as it was.", "In our tests the cohesive energies of 22 transition metals missed by 0.4 eV per atom on average, and a compound carries its elements' errors in proportion.", "The formation energy is relative to bcc Li, ω-Zr (lower in r²SCAN+rVV10 than its usual form) and solid I₂.", "The gap of a halide in r²SCAN+rVV10 is typically 25 to 35% too narrow, by our tests.", "With spin–orbit coupling a gap in r²SCAN+rVV10 is usually too narrow, so it needn't be nearer the real one than the gap without."], "caution": "Some of these results are doubtful; see the notes after them.", "structure": {"cell": {"a": 7.209, "c": 20.374}, "sites": [["Li", "6c", 0, 0, 0.3328], ["Zr", "3a", 0, 0, 0], ["I", "18f", 0.0016, 0.3243, 0.0822]], "relaxed_in": "r²SCAN+rVV10", "before_relaxation": {"source": "a calculated one, made by putting other elements into a structure from the Materials Project or the Crystallography Open Database and relaxing it with the learned potential PET-OMat", "space_group": "R-3", "cell": {"a": 7.333, "c": 21.559}, "sites": [["Li", "6c", 0, 0, 0.3316], ["Zr", "3a", 0, 0, 0], ["I", "18f", 0.0016, 0.3215, 0.0774]]}}, "values": {"formation_energy_eV_per_atom": -1.218, "energy_above_hull_meV_per_atom": 0, "cohesive_energy_eV_per_atom": 3.21, "band_gap_eV": 2.0, "gap_is_direct": false, "least_direct_gap_eV": 2.06, "density_g_per_cm3": 4.71, "volume_Å3_per_atom": 33.96, "magnetic_order": "none", "formation_energy_with_spin_orbit_eV_per_atom": -1.202, "band_gap_with_spin_orbit_eV": 1.66, "least_direct_gap_with_spin_orbit_eV": 1.72, "dimensions_of_bonding": 2, "is_polar": false, "nearest_neighbours_Å": {"Zr–I": 2.87, "Li–I": 2.96}, "neighbours": {"Li": "6 I at 2.96 Å [LiI₆ octahedron]", "Zr": "6 I at 2.87 Å [ZrI₆ octahedron]", "I": "1 Zr at 2.87 Å and 2 Li at 2.96 Å"}, "lowest_mixture_of_other_formulas": [{"formula": "ZrI4", "space_group": "P2/c", "share_of_atoms": 0.556, "formation_energy_eV_per_atom": -1.061, "structure_is_from": "the Materials Project"}, {"formula": "LiI", "space_group": "Fm-3m", "share_of_atoms": 0.444, "formation_energy_eV_per_atom": -1.365, "structure_is_from": "the Materials Project"}], "energy_above_that_mixture_meV_per_atom": -22}, "notes_on_the_results": {"notes": ["Through its 6 I, Li shares edges with 3 Li and 3 Zr. Through its 6 I, Zr shares edges with 6 Li.", "The strongest bonds, judged by their lengths, form layers, and the shortest contact between those is I–I at 4.17 Å.", "Another structure of this formula, one built by analogy with a form of Li₂UBr₆, in space group P-31m, lies 1 meV per atom above the crystal, which counts as a tie, and has nearly the same volume.", "No moments survive from a start with parallel spins.", "The band gap is indirect, from Γ to the zone-boundary point k = (0.5, 0, 0.5). The least direct gap lies at Γ. Here k is in the reciprocal axes of the conventional cell."]}, "run_times": {"relaxation_and_ground_state": ["Our DFT code, r²SCAN+rVV10 single point, 2 runs (9 atoms): 4 s (25 k-points) and 17 s (50 k-points, spin-polarised) on 4 vCPUs.", "Our DFT code, r²SCAN+rVV10 relaxation (9 atoms, 50 k-points, 7 steps): 7 s on 16 vCPUs (AMD EPYC).", "Our DFT code, r²SCAN+rVV10 relaxation (9 atoms, 5×5×5 k-mesh, 2 steps): 9 s on 4 vCPUs (AMD EPYC).", "Our DFT code, r²SCAN+rVV10 single point with band energies, 2 runs (9 atoms, 50 k-points): 7 s (bands at 26 k-points) and 11 s (bands at 37 k-points) on 4 vCPUs (Intel Xeon).", "Our DFT code, r²SCAN+rVV10+SOC single point with band energies, 2 runs (9 atoms, 25 k-points): 6 s (bands at 8 k-points) and 6 s (with a search for the band edges over many further k-points) on 16 vCPUs (AMD EPYC).", "Together these used 8.3 vCPU-minutes."]}}